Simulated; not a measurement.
{"material": "amorphous SiO₂/largely crystalline HfO₂ with an oxide layer of 75% Eu and 25% Ga", "family": "dipole layers between amorphous silica and largely crystalline hafnia", "design": {"dopant": "Ga", "codopant": "Eu", "share": 75}, "added_cations_1e14_per_cm2": {"Eu": 5.44, "Ga": 1.81}, "method": "Learned potentials made this structure. NEP89 quenched the two films, and PET-MAD relaxed them, and then, with every mass set to 25 u, melted the middle of the stack at 5000 K, held it at 3200 K for 4.5 ps, cooled it to 1400 K in 9 ps and then to 100 K, and relaxed it. r²SCAN in VASP at 420 eV (PAW, Γ point, dipole correction) then relaxed it for up to 12 steps, towards 0.12 eV/Å. Atoms tagged 0 stayed where the potentials put them, and those tagged 2 moved as one body. A threshold shift is the vacuum step of a blank, which is the same stack with a layer of HfO₂, less this stack's. The learned potential is poor for open 4f shells, so it melted Y in place of Eu, and only the DFT relaxation tells the two apart. There Eu is trivalent, with its 4f electrons held in the core, so their levels are left out of the gap. Our DFT code has no PAW file of Eu, Gd or Yb with 4f in the core, so VASP calculated these cells. The undoped ones are our DFT code's.", "check_against_measurements": "This method missed its check: for six elements, differences between mean shifts were 0.32 V off, where 0.25 was allowed and predicting no change gives 0.44. That supports a large change's direction, and not its size. The other quantities are unchecked. No measured shift was compared for Eu. No measured shift was compared for Ga.", "limits": "There is no silicon channel, gate metal or fixed charge, and the layer was put at the interface by hand. The potentials have no explicit long-range electrostatics. PET-MAD's energies favour large dipoles more than r²SCAN's do, so it probably exaggerates differences between layers. The slab's free faces can set its gap. The melt's height is fixed by an assumed volume for each oxide, which the added thickness mostly repeats.", "note": "This is one small glass. Its step scatters from glass to glass by 0.6 to 1.2 V, depending on the layer, so only the mean of many is a prediction. A state's shares are of its weight inside VASP's PAW spheres, and another division would give other shares.", "zero_of_the_shifts": "The blank only adds HfO₂ to HfO₂, which should shift nothing, yet its vacuum step lies 0.26 ± 0.05 V from that of the stack with no layer, for an unknown cause. So the zero of these shifts is unsure by about that much, and those from the blank were mostly more negative than the measured ones.", "threshold_shift_of_all_cells_V": {"mean": -0.338, "standard_error": 0.074, "cells": 128, "mean_from_the_stack_with_no_layer": -0.073}, "r2SCAN": {"vacuum_step_hafnia_less_silica_eV": -1.696, "slab_gap_eV": 3.544, "highest_filled_state_shares": {"O": 0.91, "Si": 0.0, "Hf": 0.06, "Eu": 0.03, "Ga": 0.0}, "lowest_empty_state_shares": {"O": 0.22, "Si": 0.0, "Hf": 0.78, "Eu": 0.0, "Ga": 0.0}, "threshold_shift_V": -0.162, "largest_force_left_eV_per_angstrom": 0.092, "dopants": {"Eu": {"effective_coordination_number": 5.01, "oxygen_bond_angstrom": 2.294, "share_of_its_oxygens_on_Si": 0.41, "share_of_its_oxygens_on_Hf": 0.63}, "Ga": {"effective_coordination_number": 3.95, "oxygen_bond_angstrom": 1.848, "share_of_its_oxygens_on_Si": 0.5, "share_of_its_oxygens_on_Hf": 0.38}}, "Si_O_Si_bridges": 43, "oxygens_on_one_Si": 11, "O_O_bonds": 0}, "structure_from_the_learned_potentials": {"cell_angstrom": [10.5, 10.5, 29.0], "elements": "O O Si O Si O O O O O Si Si O O O O O O O Si O O Si O O O O O Si O O O O Si O Si O Si O O Si O O O Si O O O Si O Si Si Si Si Si O O O O O O O O O Si Si Si Si O Si O Si Hf O O O Hf Hf O O O O O O Hf Hf O O O O O O O O O O O O O O O Hf Hf O O Hf Hf O O Hf Hf O O O Hf O O Hf Hf Hf O Hf O O O O O Hf O O Hf Hf O Hf O O O O Hf Hf O O Hf Hf O Eu Ga Eu O Ga O O O O Eu O O O O Eu O Eu O Eu", "tags": "00010011011110000011101100110101000001010110010010111111110011111000000011221221212122212111122122222211211112222122112211212112221121111212111211111111111111111111", "positions_angstrom": [[3.497, 2.172, 6.191], [4.709, 10.22, 8.518], [0.591, 2.062, 8.552], [7.432, 2.527, 9.329], [2.102, 1.363, 6.201], [1.678, 7.81, 5.093], [0.748, 2.148, 10.149], [4.067, 4.586, 12.537], [9.574, 1.588, 8.209], [8.478, 0.197, 10.391], [6.942, 4.023, 9.677], [8.174, 4.915, 12.095], [5.794, 4.104, 10.801], [1.025, 2.388, 5.535], [9.637, 4.157, 6.284], [4.038, 8.484, 5.745], [7.383, 0.137, 8.16], [5.687, 0.768, 6.351], [4.818, 8.557, 10.425], [5.193, 5.45, 11.691], [10.386, 6.268, 10.225], [10.448, 8.305, 8.826], [4.562, 1.016, 9.539], [8.26, 4.615, 10.501], [1.365, 6.654, 7.473], [8.922, 6.267, 7.904], [8.294, 7.952, 10.076], [2.359, 7.78, 9.741], [2.509, 8.99, 5.851], [1.203, 7.413, 12.474], [2.26, 10.498, 5.325], [3.024, 0.973, 10.025], [4.19, 7.248, 8.121], [8.236, 1.189, 9.028], [9.948, 6.637, 5.558], [6.011, 10.142, 7.492], [7.526, 5.428, 5.864], [3.946, 7.41, 9.688], [5.747, 3.474, 6.265], [1.358, 7.887, 18.44], [4.978, 2.168, 6.805], [7.502, 5.65, 15.186], [8.356, 3.726, 13.173], [4.911, 2.234, 8.448], [9.001, 5.64, 6.412], [9.362, 6.473, 18.225], [5.216, 6.1, 6.225], [1.629, 1.094, 7.749], [1.87, 1.4, 11.05], [0.963, 3.523, 7.912], [5.269, 8.565, 11.968], [9.425, 7.119, 9.219], [5.775, 9.607, 15.751], [2.525, 4.052, 12.631], [0.408, 6.171, 11.749], [4.37, 6.037, 10.383], [4.393, 9.546, 12.909], [2.56, 2.476, 12.108], [6.573, 4.87, 8.318], [2.074, 9.091, 7.403], [6.877, 8.974, 12.01], [5.41, 1.064, 10.903], [6.138, 10.256, 17.259], [6.574, 8.298, 15.293], [8.28, 9.242, 11.115], [6.244, 4.941, 6.711], [4.938, 7.596, 6.753], [1.471, 7.997, 8.399], [6.199, 8.6, 7.025], [1.042, 6.544, 5.874], [1.518, 5.007, 5.59], [0.704, 3.779, 6.31], [0.22, 6.563, 16.747], [4.73, 0.094, 20.227], [6.299, 6.502, 22.092], [9.799, 3.979, 21.902], [6.035, 3.701, 19.723], [8.049, 5.387, 22.384], [8.045, 9.266, 23.838], [9.38, 3.236, 18.984], [6.299, 3.978, 21.9], [3.752, 1.872, 14.765], [2.799, 6.502, 22.094], [4.842, 7.096, 12.585], [4.548, 5.388, 22.384], [1.047, 0.139, 22.37], [8.052, 6.827, 23.904], [8.265, 0.395, 20.164], [9.798, 1.259, 22.084], [1.207, 5.85, 20.31], [4.19, 5.743, 15.135], [6.778, 8.412, 19.332], [4.165, 2.89, 19.584], [4.546, 9.267, 23.842], [4.549, 6.826, 23.907], [6.593, 2.037, 18.734], [6.296, 9.23, 21.889], [4.547, 4.013, 23.853], [9.799, 6.505, 22.082], [4.547, 1.571, 23.899], [9.799, 9.233, 21.887], [6.3, 7.977, 23.475], [10.486, 3.1, 17.128], [3.721, 7.792, 19.528], [2.799, 9.228, 21.888], [9.726, 5.146, 19.562], [10.044, 1.34, 19.634], [1.059, 10.478, 20.251], [6.26, 5.094, 18.245], [1.048, 5.387, 22.383], [9.799, 7.975, 23.469], [1.049, 4.013, 23.855], [1.048, 1.571, 23.901], [2.124, 7.266, 16.097], [2.799, 7.976, 23.475], [2.798, 1.254, 22.083], [3.358, 4.559, 17.552], [3.205, 8.233, 17.456], [9.799, 2.721, 23.482], [6.298, 2.72, 23.48], [8.66, 2.784, 16.047], [5.796, 5.628, 16.24], [8.047, 4.013, 23.857], [0.806, 4.744, 18.098], [2.797, 3.978, 21.899], [7.817, 5.209, 20.294], [2.846, 10.208, 17.678], [4.547, 0.138, 22.368], [1.044, 6.826, 23.904], [6.298, 1.254, 22.086], [6.487, 10.356, 19.339], [2.623, 4.266, 19.34], [8.048, 1.571, 23.903], [1.935, 7.87, 20.276], [5.49, 3.611, 16.006], [9.421, 5.971, 12.54], [5.017, 7.2, 17.432], [1.047, 9.266, 23.841], [3.372, 3.745, 15.675], [8.048, 0.141, 22.369], [10.254, 4.783, 15.773], [4.571, 5.324, 20.264], [5.686, 6.829, 19.283], [2.798, 2.72, 23.478], [9.764, 7.598, 15.423], [2.356, 0.481, 15.662], [0.674, 9.239, 12.732], [4.924, 1.147, 13.018], [1.412, 4.9, 11.795], [8.7, 4.253, 14.908], [1.424, 2.629, 19.56], [10.269, 1.107, 17.751], [1.231, 0.151, 11.774], [2.128, 4.174, 14.168], [2.913, 1.006, 19.454], [6.783, 5.763, 12.344], [4.146, 9.188, 15.689], [6.147, 0.434, 14.834], [9.336, 9.019, 12.375], [6.729, 1.925, 16.521], [1.781, 2.515, 16.421], [3.159, 7.653, 14.137], [1.642, 9.467, 14.263], [8.182, 7.542, 14.087]]}, "structure_after_r2SCAN": {"cell_angstrom": [10.5, 10.5, 29.0], "elements": "O O Si O Si O O O O O Si Si O O O O O O O Si O O Si O O O O O Si O O O O Si O Si O Si O O Si O O O Si O O O Si O Si Si Si Si Si O O O O O O O O O Si Si Si Si O Si O Si Hf O O O Hf Hf O O O O O O Hf Hf O O O O O O O O O O O O O O O Hf Hf O O Hf Hf O O Hf Hf O O O Hf O O Hf Hf Hf O Hf O O O O O Hf O O Hf Hf O Hf O O O O Hf Hf O O Hf Hf O Eu Ga Eu O Ga O O O O Eu O O O O Eu O Eu O Eu", "tags": "00010011011110000011101100110101000001010110010010111111110011111000000011221221212122212111122122222211211112222122112211212112221121111212111211111111111111111111", "positions_angstrom": [[3.497, 2.172, 6.191], [4.709, 10.22, 8.518], [0.591, 2.062, 8.552], [7.42, 2.519, 9.309], [2.102, 1.363, 6.201], [1.678, 7.81, 5.093], [0.756, 2.157, 10.145], [4.022, 4.532, 12.514], [9.574, 1.588, 8.209], [8.456, 0.208, 10.395], [6.916, 4.003, 9.657], [8.116, 4.864, 12.053], [5.76, 4.073, 10.775], [1.025, 2.388, 5.535], [9.637, 4.157, 6.284], [4.038, 8.484, 5.745], [7.383, 0.137, 8.16], [5.687, 0.768, 6.351], [4.834, 8.498, 10.375], [5.146, 5.413, 11.664], [10.326, 6.258, 10.214], [10.448, 8.305, 8.826], [4.578, 1.016, 9.528], [8.232, 4.606, 10.461], [1.365, 6.654, 7.473], [8.922, 6.267, 7.904], [8.241, 7.966, 10.02], [2.344, 7.772, 9.746], [2.509, 8.99, 5.851], [1.114, 7.359, 12.44], [2.26, 10.498, 5.325], [3.054, 0.989, 10.055], [4.19, 7.248, 8.121], [8.236, 1.189, 9.028], [9.948, 6.637, 5.558], [6.011, 10.142, 7.492], [7.526, 5.428, 5.864], [3.918, 7.366, 9.676], [5.747, 3.474, 6.265], [1.045, 7.877, 18.315], [4.978, 2.168, 6.805], [7.376, 5.608, 15.086], [8.213, 3.64, 13.099], [4.911, 2.234, 8.448], [9.001, 5.64, 6.412], [9.104, 6.414, 18.128], [5.216, 6.1, 6.225], [1.629, 1.094, 7.749], [1.85, 1.367, 11.035], [0.963, 3.523, 7.912], [5.219, 8.529, 11.927], [9.4, 7.133, 9.201], [5.575, 9.477, 15.736], [2.475, 4.012, 12.614], [0.347, 6.102, 11.725], [4.287, 5.979, 10.369], [4.295, 9.504, 12.823], [2.502, 2.409, 12.158], [6.573, 4.87, 8.318], [2.074, 9.091, 7.403], [6.821, 8.962, 11.988], [5.464, 1.034, 10.864], [5.892, 10.198, 17.212], [6.314, 8.081, 15.361], [8.214, 9.24, 11.07], [6.244, 4.941, 6.711], [4.938, 7.596, 6.753], [1.471, 7.997, 8.399], [6.199, 8.6, 7.025], [1.042, 6.544, 5.874], [1.518, 5.007, 5.59], [0.704, 3.779, 6.31], [0.003, 6.545, 16.682], [4.481, 0.082, 20.128], [6.044, 6.474, 21.968], [9.544, 3.952, 21.778], [5.795, 3.749, 19.589], [7.794, 5.359, 22.26], [7.79, 9.238, 23.714], [9.132, 3.194, 18.85], [6.044, 3.95, 21.776], [3.788, 1.905, 14.895], [2.543, 6.474, 21.97], [4.816, 7.054, 12.543], [4.293, 5.36, 22.26], [0.792, 0.112, 22.246], [7.797, 6.799, 23.78], [8.02, 0.379, 20.047], [9.543, 1.231, 21.96], [0.929, 5.878, 20.207], [4.062, 5.776, 15.091], [6.493, 8.406, 19.247], [3.912, 2.941, 19.418], [4.291, 9.239, 23.718], [4.294, 6.799, 23.783], [6.322, 2.048, 18.653], [6.041, 9.202, 21.764], [4.292, 3.985, 23.729], [9.544, 6.477, 21.958], [4.291, 1.544, 23.775], [9.544, 9.205, 21.762], [6.044, 7.949, 23.35], [10.309, 3.088, 17.055], [3.378, 7.779, 19.427], [2.543, 9.2, 21.764], [9.478, 5.102, 19.455], [9.794, 1.333, 19.524], [0.785, 10.426, 20.147], [6.016, 5.204, 18.172], [0.792, 5.36, 22.259], [9.544, 7.947, 23.345], [0.794, 3.986, 23.731], [0.793, 1.543, 23.777], [1.886, 7.19, 16.004], [2.543, 7.948, 23.351], [2.542, 1.226, 21.958], [3.102, 4.674, 17.514], [2.923, 8.19, 17.35], [9.543, 2.693, 23.358], [6.043, 2.692, 23.356], [8.498, 2.718, 15.964], [5.69, 5.795, 16.16], [7.792, 3.985, 23.732], [0.568, 4.727, 18.039], [2.542, 3.95, 21.775], [7.582, 5.114, 20.195], [2.594, 10.148, 17.578], [4.292, 0.11, 22.244], [0.788, 6.798, 23.78], [6.043, 1.227, 21.962], [6.236, 10.343, 19.26], [2.367, 4.288, 19.277], [7.793, 1.543, 23.778], [1.589, 7.903, 20.147], [5.36, 3.763, 16.021], [9.382, 5.87, 12.528], [4.744, 7.258, 17.367], [0.792, 9.238, 23.717], [3.284, 3.828, 15.696], [7.793, 0.113, 22.245], [10.089, 4.758, 15.703], [4.306, 5.328, 20.173], [5.344, 6.873, 19.202], [2.543, 2.692, 23.354], [9.565, 7.61, 15.388], [2.168, 0.524, 15.59], [0.578, 9.204, 12.645], [4.861, 1.127, 12.984], [1.376, 4.844, 11.744], [8.545, 4.194, 14.836], [1.129, 2.669, 19.536], [10.145, 1.091, 17.668], [1.186, 0.084, 11.664], [2.058, 4.155, 14.143], [2.65, 1.02, 19.322], [6.744, 5.746, 12.285], [3.942, 9.149, 15.625], [6.059, 0.22, 14.759], [9.262, 8.98, 12.315], [6.47, 1.915, 16.402], [1.651, 2.579, 16.415], [2.996, 7.592, 14.04], [1.503, 9.469, 14.18], [7.999, 7.535, 13.98]]}, "run_times": ["melt and quench of 2 cells with the learned potential PET-MAD, 64 runs (164 atoms): 2,820 to 4,438 s each on 4 vCPUs (AMD EPYC, Intel Xeon).", "r²SCAN relaxation in VASP, 128 runs (164 atoms): 998 to 4,667 s each on 16 vCPUs (AMD EPYC, Intel Xeon).", "HSE06 single point in VASP, 4 runs (164 atoms): 1,735 to 1,908 s each on 16 vCPUs (AMD EPYC, Intel Xeon)."]}